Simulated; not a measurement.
{"formula": "Rb3PmTb2Te6", "space_group": "C2/m", "property": "relaxed structure and formation energy", "method": {"name": "r²SCAN+rVV10", "program": "our DFT code"}, "notes": ["A learned potential took the relaxation's first steps, and DFT finished it. No distortion of lower symmetry was looked for, except any that an order of spins or orbitals brings, so the crystal may be unstable against one.", "The values with spin–orbit coupling rest on a further run, with no atom moved. All the others leave it out. In our tests on six compounds, our DFT code and VASP differed by 0.01 eV per atom on average in the coupling's effect on the formation energy.", "The hull is built from a list of measured and predicted phases of these elements, in the same method. Most of those were relaxed by a learned potential and then loosely by DFT, which in a few left the potential's cell as it was.", "The density takes Pm's mass number as 145.", "A label such as Rb1 counts that element's sites, in the structure's order.", "The formation energy is relative to bcc Rb, double hcp Pm, hcp Tb (taken without spin, though weak 5d moments would lower that metal by about 20 meV per atom in r²SCAN with 4f frozen) and trigonal Te.", "Our list of phases has no other structure of this formula, so none was compared.", "Pm and Tb are calculated as trivalent, with their 4f electrons held in the core, so those moments and levels are left out. Their PAW files are pslibrary's, regenerated with an added f projector that was set by agreement with VASP.", "Holding 4f in the core leaves false steps in formation energy from one lanthanide to the next. The energy above the hull mostly cancels these steps. A frozen 4f shell overstates the lanthanides' contraction. In our r²SCAN tests against measured cells, insulators' volumes were typically 2% too large with Pr or Nd and 1 to 2% too small with Dy to Tm, against 0.5% too large with Y, La or Lu.", "Promethium has no stable isotope, so this crystal is radioactive.", "The gap in r²SCAN+rVV10 is typically 20 to 30% too narrow, by our tests.", "With spin–orbit coupling a gap in r²SCAN+rVV10 is usually too narrow, so it needn't be nearer the real one than the gap without.", "Its values with spin–orbit coupling are our DFT code's without it, plus the changes that VASP finds in r²SCAN, since our DFT code can't add it with our PAW files that hold 4f electrons in the core."], "values": {"formation_energy_eV_per_atom": -1.661, "energy_above_hull_meV_per_atom": 1, "band_gap_eV": 1.55, "gap_is_direct": false, "least_direct_gap_eV": 2.13, "density_g_per_cm3": 5.5, "volume_Å3_per_atom": 37.37, "magnetic_order_without_4f_moments": "none", "formation_energy_with_spin_orbit_eV_per_atom": -1.647, "band_gap_with_spin_orbit_eV": 1.25, "least_direct_gap_with_spin_orbit_eV": 2.02, "dimensions_of_bonding": 3, "is_polar": false, "nearest_neighbours_Å": {"Tb–Te": 3.11, "Pm–Te": 3.16, "Rb–Te": 3.59}, "neighbours": {"Rb1": "6 Te (2 at 3.59 and 4 at 3.63 Å) [RbTe₆ octahedron, angles 77 to 103°]", "Rb2": "6 Te (2 at 3.60, 2 at 3.62 and 2 at 3.63 Å) [RbTe₆ octahedron, angles 77 to 104°]", "Pm": "6 Te at 3.16 Å [PmTe₆ octahedron, angles 87 to 93°]", "Tb": "6 Te at 3.11 Å [TbTe₆ octahedron]", "Te1": "2 Tb at 3.11 Å, 1 Pm at 3.16 Å and 3 Rb (1 at 3.59 and 2 at 3.62 Å)", "Te2": "2 Tb at 3.11 Å, 1 Pm at 3.16 Å and 3 Rb (1 at 3.60 and 2 at 3.63 Å)"}, "lowest_mixture_of_other_formulas": [{"formula": "RbTbTe2", "space_group": "R-3m", "share_of_atoms": 0.667, "formation_energy_eV_per_atom": -1.657, "structure_is_by_analogy": true}, {"formula": "RbPmTe2", "space_group": "R-3m", "share_of_atoms": 0.333, "formation_energy_eV_per_atom": -1.67, "structure_is_by_analogy": true}], "energy_above_that_mixture_meV_per_atom": 1}, "structure": {"cell": {"a": 7.833, "b": 13.567, "c": 8.835, "beta": 107.19}, "sites": [["Rb", "2a", 0, 0, 0], ["Rb", "4g", 0, 0.3351, 0], ["Pm", "2d", 0, 0.5, 0.5], ["Tb", "4h", 0, 0.1669, 0.5], ["Te", "4i", 0.2293, 0, 0.7034], ["Te", "8j", 0.2373, 0.3308, 0.7042]], "relaxed_in": "r²SCAN+rVV10", "before_relaxation": {"source": "a calculated one from the Alexandria database", "space_group": "C2/m", "cell": {"a": 7.914, "b": 13.707, "c": 8.958, "beta": 107.13}, "sites": [["Rb", "2a", 0, 0, 0], ["Rb", "4g", 0, 0.3345, 0], ["Pm", "2d", 0, 0.5, 0.5], ["Tb", "4h", 0, 0.1668, 0.5], ["Te", "4i", 0.2288, 0, 0.701], ["Te", "8j", 0.2362, 0.3309, 0.7013]]}}, "notes_on_the_results": {"notes": ["Through its 6 Te, Pm shares edges with 6 Tb. Through its 6 Te, Tb shares edges with 3 Pm and 3 Tb. That count leaves out Rb.", "No moments survive from a start with parallel spins.", "The band gap is indirect, from Γ to the zone-boundary point k = (0, 1, 0). The least direct gap lies at a point near k = (0, 0.89, 0). Here k is in the reciprocal axes of the conventional cell.", "In VASP's r²SCAN, the gap with spin–orbit coupling is 1.30 eV, against 1.59 eV without it. Its band edges weren't searched for again with spin–orbit coupling, so its gap with that may be too wide."], "on_the_method": {"known_error": "On compounds with a large volume per atom in our tests, it missed measured formation enthalpies by 0.06 eV per atom and volumes by 1.7% on average. Its competing phases and elements may have used any of our builds. Put on one zero, their energies agreed within 0.13 meV per atom in nine of ten, but about one magnetic run in fifty ended in another state."}}, "run_times": {"relaxation_and_ground_state": ["The learned potential PET-OMat, first guess at the structure, which DFT may not use (12 atoms): 7 s on 4 vCPUs (AMD EPYC).", "Our DFT code, r²SCAN+rVV10 single point (12 atoms, 3×3×3 k-mesh, spin-polarised): 47 s on 4 vCPUs (Intel Xeon).", "Our DFT code, r²SCAN+rVV10 relaxation, 2 runs (12 atoms): 13 s (3×3×3 k-mesh, 5 steps) and 23 s (100 k-points, 2 steps) on 16 vCPUs (Intel Xeon).", "Our DFT code, r²SCAN+rVV10 single point with band energies, 3 runs (12 atoms, 3×3×3 k-mesh): from 8 s (bands at 30 k-points) to 14 s (bands at 43 k-points) on 16 vCPUs (Intel Xeon), summing to 35 s.", "Our DFT code, r²SCAN+rVV10 single point with band energies (12 atoms, 3×3×3 k-mesh, bands at 15 k-points): 26 s on 4 vCPUs (Intel Xeon)."]}}